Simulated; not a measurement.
{"formula": "KTlSc2S4", "space_group": "P-6m2", "property": "orbital make-up of the electronic states", "method": {"name": "r²SCAN, with Löwdin's projections of the states", "program": "our DFT code", "known_error": "In our tests on 61 crystals, our DFT code and VASP agreed within 0.05 eV on a centre and 1 point on a share nine times in ten, but another choice of orbitals often changes a share by 10 to 60% of itself, and typically moves a centre by 0.1 eV, or by 0.3 for an early metal's d and 0.7 for a metal's p."}, "notes": ["Our DFT code projects the states on free atoms' orbitals, made orthogonal by Löwdin's method, and our own script averages over energy, so counts and shares are approximate.", "A shell's centre is the mean energy of the middle 80% of its filled states, over all its element's atoms, and its marks are the means around their 10% and 90% points. Its count includes its share of the bonds, so a formally empty shell has one too.", "Energies are from the valence-band top, and states are counted down to −17 eV. A shell may have gaps between its marks, so its centre is a mean and needn't be a level. Weight in a distant band can pull a mark far out, and the centre too.", "The shares of the highest filled and the lowest empty state are means over any states that are degenerate with them. Those within 0.3 eV can differ, since a flatter band nearby can outweigh that state.", "The rest of the states lies in shells that aren't named, such as most elements' outer s, or in no orbital, as between the atoms. Most metals' empty p shells aren't projected on, so their neighbours' counts and shares take in part of that weight.", "The d shell of Sc is wide enough to take in part of the neighbours' states, so its weight in the filled states can be too high.", "These states are calculated without spin–orbit coupling, which would split Tl 6p.", "The remaining notes are on the crystal's structure and ground state.", "The gap in r²SCAN is typically 20 to 30% too narrow, by our tests.", "With spin–orbit coupling a gap in r²SCAN is usually too narrow, so it needn't be nearer the real one than the gap without."], "values": {"filled_shells": {"K 3p": {"electrons_per_atom": 6.0, "centre_eV": -13.7, "lower_mark_eV": -14.0, "upper_mark_eV": -13.3}, "Tl 6s": {"electrons_per_atom": 1.8, "centre_eV": -4.41, "lower_mark_eV": -6.3, "upper_mark_eV": -1.1}, "Tl 6p": {"electrons_per_atom": 0.9, "centre_eV": null, "lower_mark_eV": null, "upper_mark_eV": -1.8}, "Sc 3d": {"electrons_per_atom": 1.6, "centre_eV": null, "lower_mark_eV": null, "upper_mark_eV": -1.4}, "S 3p": {"electrons_per_atom": 4.9, "centre_eV": -2.26, "lower_mark_eV": -3.7, "upper_mark_eV": -1.0}}, "shares_within_0.3_eV_of_the_valence_band_top_percent": {"S 3p": 79, "Tl 6s": 13, "Sc 3d": 4, "the rest": 4}, "shares_within_0.3_eV_of_the_conduction_band_bottom_percent": {"Sc 3d": 45, "Tl 6p": 36, "S 3p": 9, "the rest": 10}, "shares_of_the_highest_filled_state_percent": {"S 3p": 83, "Tl 6s": 13, "Sc 3d": 2, "the rest": 3}, "shares_of_the_lowest_empty_state_percent": {"Sc 3d": 51, "Tl 6p": 31, "S 3p": 6, "the rest": 12}}, "structure": {"cell": {"a": 3.804, "c": 14.75}, "sites": [["K", "1a", 0, 0, 0], ["Tl", "1d", "1/3", "2/3", 0.5], ["Sc", "2i", "2/3", "1/3", 0.2473], ["S", "2g", 0, 0, 0.3426], ["S", "2h", "1/3", "2/3", 0.1517]], "relaxed_in": "r²SCAN", "starting_structure": "a calculated one from the Open Quantum Materials Database"}, "ground_state": {"method": "r²SCAN", "program": "our DFT code", "energy_above_hull_meV_per_atom": 2, "magnetic_order": "none"}, "notes_on_the_results": {"notes": ["Part of Tl 6p lies far down, among the s bands, which pull its lower mark down to −12.3 eV, and can pull its centre too, which comes out at −5.11 eV, so neither is given as a value.", "Part of Sc 3d lies far down, among the s bands, which pull its lower mark down to −9.2 eV, and can pull its centre too, which comes out at −2.78 eV, so neither is given as a value.", "The highest energy at which K 3p holds most of the states is −13.50 eV, and the next band begins 0.50 eV above that."]}, "run_times": {"this_property": ["Our DFT code, r²SCAN single point with density of states (8 atoms, 192 k-points, 1,156-point k-mesh for the density of states): 8 s on 16 vCPUs (AMD EPYC)."]}}